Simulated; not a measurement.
{"formula": "WFe4Zn", "space_group": "F-43m", "property": "electric field gradients and quadrupole couplings", "method": {"name": "r²SCAN", "program": "dft", "known_error": "In our tests on 74 crystals, none a known magnet or with a U, 83 quadrupole couplings lay typically 10% from the measured ones, but small ones can be far off, and in four salts with nearly degenerate d orbitals Fe's Mössbauer splittings were mostly 1.6 to 3 times too large."}, "notes": ["The gradients are for atoms at rest. Vzz is the tensor's principal value of largest size.", "Spin–orbit coupling is left out, which can move the gradients at and beside W. In our tests it moved some heavy elements' by next to nothing, and Bi's in Bi₂Se₃ by over half.", "The gradients are those of the magnetic state, whose order, uneven filling of the orbitals or slight distortion can give a site a gradient or an asymmetry that the structure's symmetry forbids. Where it makes a site's atoms differ, the largest is given.", "The remaining notes are on the crystal's structure and ground state.", "r²SCAN puts the magnetic metals Cr, Fe and Co too low in energy beside many of their compounds, so one that has been made can seem unstable, most of all where that element is among its competing phases.", "The magnetic orders were compared without spin–orbit coupling, which is strong on W, and can change which is lowest.", "r²SCAN can give a metal moments that are too large, or that the real one lacks, and can choose the wrong order."], "values": {"sites": {"W": {"Vzz_1e21_V_per_m2": 0.0}, "Fe": {"Vzz_1e21_V_per_m2": -9.01, "asymmetry": 0.0, "Vzz_axis": "along ⟨111⟩"}, "Zn": {"Vzz_1e21_V_per_m2": 0.0}}}, "structure": {"cell": {"a": 6.692}, "sites": [["W", "4a", 0, 0, 0], ["Fe", "16e", 0.6246, 0.6246, 0.6246], ["Zn", "4c", 0.25, 0.25, 0.25]], "relaxed_in": "r²SCAN", "starting_structure": "a calculated one from the Alexandria database"}, "ground_state": {"method": "r²SCAN", "program": "dft", "energy_above_hull_meV_per_atom": 194, "magnetic_order": "ferrimagnetic"}, "notes_on_the_results": {"notes": ["Among the atoms of Fe, Vzz lies along 4 different directions.", "By Löwdin's projections, Fe's d orbitals hold 6.84 electrons, and dxy + dx²−y² − (dxz + dyz)/2 − dz² is −0.19, with z along the axis of Vzz. These counts move charge from anions to cations, so they compare only between sites with like neighbours, and to about 0.03 electron. A positive imbalance makes Vzz more positive, but uneven p orbitals, which aren't counted, often outweigh it."]}, "run_times": {"this_property": ["r²SCAN single point with electric field gradients, 2 runs (6 atoms, spin-polarised): 90 s (14×14×14 k-mesh) and 2.4 min (17×17×17 k-mesh) on 4 vCPUs (Intel Xeon).", "r²SCAN single point (6 atoms, 11×11×11 k-mesh, spin-polarised): 41 s on 4 vCPUs (AMD EPYC).", "Together these used 18 vCPU-minutes."]}}